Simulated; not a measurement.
{"formula": "ScCo2AlC", "space_group": "Cmcm", "property": "band gap", "method": {"name": "HSE06, without phonons or spin–orbit coupling", "program": "dft", "known_error": "In our tests HSE06 closed several narrow gaps, of up to 0.3 eV, and an optical one of 0.75 eV. A zero can also be false where the real crystal has a lower symmetry."}, "notes": ["The remaining notes are on the crystal's structure and ground state.", "r²SCAN puts the magnetic metals Cr, Fe and Co too low in energy beside many of their compounds, so one that has been made can seem unstable, most of all where that element is among its competing phases."], "values": {"band_gap_eV": 0.0}, "structure": {"cell": {"a": 3.581, "b": 10.425, "c": 6.715}, "sites": [["Sc", "4c", 0, 0.4555, 0.25], ["Co", "8f", 0, 0.1602, 0.0568], ["Al", "4c", 0, 0.7332, 0.25], ["C", "4a", 0, 0, 0]], "relaxed_in": "r²SCAN", "starting_structure": "a calculated one from the Alexandria database"}, "ground_state": {"method": "r²SCAN", "program": "dft", "energy_above_hull_meV_per_atom": 170, "band_gap_eV": 0.0, "magnetic_order": "none"}, "run_times": {"this_property": ["HSE06 single point with band energies (10 atoms, 108 k-points, bands at 14 k-points): 36 s on 16 vCPUs (Intel Xeon)."]}}